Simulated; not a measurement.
{"property": "how strain changes a point defect's energies", "host": "bcc Mo", "formula": "Mo", "defect": "Re on a site of Mo", "symbol": "Re_Mo", "method": "Plane-wave PAW DFT, in a supercell of 128 sites with 6×6×6 k-points, Methfessel–Paxton smearing of 0.2 eV and the defect's own symmetry, at 0 K and without vibrations, dispersion or spin–orbit coupling. It started on that site and was rattled and relaxed, and no other site was searched. PBEsol relaxed the atoms to 0.005 eV/Å without strain, and to 0.01 at each strain of the series. r²SCAN and RPBE each moved the atoms again, without strain. Each method has its own lattice and elastic constants, and its cutoff's middle is 390 eV in PBEsol, 450 eV in r²SCAN and 390 eV in RPBE. Each relaxed cell was searched for lower electronic states of that symmetry. A strained one starts from the unstrained structure and magnetic order, so another form may come lower under strain. Dipoles come from the stress less the perfect supercell's, averaged over the defect's own symmetry.", "known_error": "On about 4×4×4 k-points the main method (PBEsol, or RPBE in Fe, Co and Ni) missed 63 measured volumes of solutes and vacancies in elemental metals by just over 25% of their mean size on average, with every clear sign right, which narrowly fails a mark that was set beforehand. It was worst in iron and for both vacancies that were checked, whose contractions came out about twice the measured ones. No compound was checked. The series' departures from straight lines depend on the k-mesh, and are unsure.", "definitions": "Strain and stress are positive in tension. The conventional cell's a lies along x and its b in the plane of x and y, and tensors are listed as xx, yy, zz, yz, xz and xy. The elastic dipole is minus the formation energy's slope in the strain, with the atoms' chemical potentials fixed. The relaxation volume is that energy's slope in the pressure, where 1 Å³ is 6.24 meV/GPa. It's the crystal's change of volume at a fixed number of sites. An atom's listed neighbours are only its nearest, and may leave out bonds that are over about a tenth longer. Under biaxial strain the crystal is a film on the named plane with a free face, and under uniaxial stress a bar along the named direction with free sides, both by linear elasticity.", "notes": [], "host_crystal": {"space_group": "Im-3m", "a_b_c_Å": {"PBEsol": [3.13, 3.13, 3.13], "r²SCAN": [3.151, 3.151, 3.151], "RPBE": [3.175, 3.175, 3.175]}, "volume_per_atom_Å3": {"PBEsol": 15.33, "r²SCAN": 15.64, "RPBE": 16.0}, "bulk_modulus_GPa": {"PBEsol": 280, "r²SCAN": 272, "RPBE": 249}, "elastic_constants_in_PBEsol_GPa": {"C11": 498, "C12": 171, "C44": 106}}, "structure_in_PBEsol": {"point_group_within_0.04_Å": "m-3m", "in_words": "One Re has 8 Mo at 2.71 Å, and lies on a site of Mo, which in the perfect crystal has 8 neighbours at a mean 2.71 Å.", "nearest_atoms_Å": ["Re 0.00 0.00 0.00", "Mo 1.56 1.56 -1.56", "Mo -1.56 -1.56 1.56", "Mo -1.56 -1.56 -1.56", "Mo -1.56 1.56 -1.56", "Mo 1.56 1.56 1.56", "Mo 1.56 -1.56 -1.56", "Mo 1.56 -1.56 1.56", "Mo -1.56 1.56 1.56"]}, "Bader_charges_and_volumes_in_PBEsol": "Re -0.69 e and 17.7 Å³", "elastic_dipole_eV": {"PBEsol": [-1.4, -1.4, -1.4, 0.0, 0.0, 0.0], "r²SCAN": [-1.6, -1.6, -1.6, 0.0, 0.0, 0.0], "RPBE": [-1.4, -1.4, -1.4, 0.0, 0.0, 0.0]}, "relaxation_volume_Å3": {"PBEsol": -0.8, "r²SCAN": -0.9, "RPBE": -0.9}, "slopes_of_the_formation_energy": {"meV_per_%_of_biaxial_strain": {"(1 1 0)": {"PBEsol": 15, "r²SCAN": 18, "RPBE": 16}}, "meV_per_%_of_strain_under_uniaxial_stress": {"[1 0 0]": {"PBEsol": 7, "r²SCAN": 8, "RPBE": 7}}}, "agreement_of_the_methods": "Each of the defect's volumes and slopes has 3 methods. Of the 3 that aren't close to zero, they agree on every sign, and their range is a median 16% of the largest size.", "series_in_PBEsol": {"hydrostatic_pressure": {"volume_change_%": [-1.5, 0.0, 1.5], "pressure_GPa": [4.34, 0.0, -4.06], "defect": {"change_in_formation_energy_meV": [-20, 0, 21], "mean_distance_from_Re_to_its_8_nearest_Mo_Å": [2.695, 2.709, 2.722]}}, "biaxial_strain_on_(1 1 0)": {"strain_%": [-2.0, -1.0, 0.0, 1.0, 2.0], "stress_GPa": [-10.17, -4.84, 0.0, 4.36, 8.28], "volume_change_per_unit_strain": 1.09, "defect": {"change_in_formation_energy_meV": [-25, -14, 0, 16, 33], "mean_distance_from_Re_to_its_8_nearest_Mo_Å": [2.69, 2.7, 2.709, 2.718, 2.727]}}, "uniaxial_stress_along_[1 0 0]": {"strain_%": [-1.0, 0.0, 1.0], "stress_GPa": [-4.2, 0.0, 4.0], "volume_change_per_unit_strain": 0.49, "defect": {"change_in_formation_energy_meV": [-7, 0, 6], "mean_distance_from_Re_to_its_8_nearest_Mo_Å": [2.704, 2.709, 2.713]}}}, "run_times": ["PBEsol relaxation, in the DFT code (128 atoms): 130 s on 32 vCPUs (AMD EPYC).", "PBEsol relaxation and search for lower states of the perfect supercell, in the DFT code (128 atoms): 113 s on 32 vCPUs (AMD EPYC).", "PBEsol relaxation and search for lower states, in the DFT code (128 atoms): 816 s on 32 vCPUs (AMD EPYC).", "PBEsol relaxations and searches for lower states under strain of the perfect supercell, in the DFT code, 3 runs (128 atoms): 189 to 1,262 s each on 32 vCPUs (AMD EPYC).", "PBEsol relaxations and searches for lower states under strain, in the DFT code, 3 runs (128 atoms): 1,122 to 3,876 s each on 32 vCPUs (AMD EPYC, Intel Xeon).", "r²SCAN relaxation and search for lower states of the perfect supercell, in the DFT code (128 atoms): 97 s on 32 vCPUs (AMD EPYC).", "r²SCAN relaxation and search for lower states, in the DFT code (128 atoms): 507 s on 32 vCPUs (AMD EPYC).", "RPBE relaxation and search for lower states of the perfect supercell, in the DFT code (128 atoms): 63 s on 32 vCPUs (AMD EPYC).", "RPBE relaxation and search for lower states, in the DFT code (128 atoms): 351 s on 32 vCPUs (AMD EPYC)."]}